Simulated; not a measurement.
{"formula": "Hf6GaSn", "space_group": "Pm-3", "property": "magnetic moments under pressure", "method": {"name": "r²SCAN, from cells of slightly less and more volume with the shape and atoms relaxed, at 0 K", "program": "dft", "known_error": "In our tests of r²SCAN on three strongly magnetic metals, the net moment's fall with pressure was within 12% of the measured one in two of them, but three times too small in YFe₂, and in 29 crystals whose d ln m/d ln V was 1 or more, another meta-GGA found no magnetic order in half, and typically differed by a factor of two in the rest."}, "notes": ["The values leave out spin–orbit coupling."], "caution": "The crystal's structure or ground state is in some doubt; see the notes after the results.", "values": {"log_moment_slope_with_log_volume": -1.53, "hydrostatic_bulk_modulus_GPa": 115}, "structure": {"cell": {"a": 5.505}, "sites": [["Hf", "6f", 0.2474, 0, 0.5], ["Ga", "1a", 0, 0, 0], ["Sn", "1b", 0.5, 0.5, 0.5]], "relaxed_in": "r²SCAN", "starting_structure": "a guess, made by putting other elements into a known structure and scaling its cell"}, "ground_state": {"method": "r²SCAN", "program": "dft", "energy_above_hull_meV_per_atom": 113, "magnetic_order": "ferromagnetic", "kind_of_order_is_decided_in_this_method": false}, "notes_on_the_results": {"notes": ["With 2% less and more volume (steps of 0.02 in ln V), and the shape and atoms relaxed, in the same magnetic order, the pressure changes by +2.39 and −2.21 GPa, which is a bulk modulus of 115 GPa.", "The integral of the spin density's size, which is 0.10 μB per atom, changes by +3.26% when squeezed and by −2.84% when stretched, so d ln m/d ln V is −1.53. The net moment changes by +0.026 and −0.022 μB per formula unit.", "The remaining notes are on the crystal's structure and ground state.", "DFT often gives a metal weak moments that the real one lacks, so this one's may not be real."]}, "run_times": {"this_property": ["r²SCAN relaxation in a fixed cell, 3 runs (8 atoms, 9×9×9 k-mesh, spin-polarised, 3 steps): 17 to 24 s each on 16 vCPUs, summing to 61 s."]}}